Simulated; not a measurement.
{"formula": "Pt3Al2", "space_group": "I4/mmm", "property": "electric field gradients and quadrupole couplings", "method": {"name": "r²SCAN", "program": "dft", "known_error": "These runs use's own PAW data, which differ from the ground state's."}, "notes": ["The gradients are for atoms at rest. Vzz is the tensor's principal value of largest size. A coupling is the size of eQVzz/h, for the isotope's tabulated quadrupole moment Q (Stone, IAEA, INDC(NDS)-0833, 2021). A site's number counts its element's sites in the structure's order.", "Spin–orbit coupling is left out, which can move the gradients at and beside Pt. In our tests it moved some heavy elements' by next to nothing, and Bi's in Bi₂Se₃ by over half."], "caution": "Some of these results are doubtful; see the notes after them.", "structure": {"cell": {"a": 3.062, "c": 15.572}, "sites": [["Pt", "2a", 0, 0, 0], ["Pt", "4e", 0, 0, 0.1857], ["Al", "4e", 0, 0, 0.3986]], "relaxed_in": "r²SCAN", "starting_structure": "a calculated one from the Alexandria database"}, "values": {"sites": {"Pt1": {"Vzz_1e21_V_per_m2": -9.57, "asymmetry": 0.0, "Vzz_axis": "along c (towards a neighbouring Pt)"}, "Pt2": {"Vzz_1e21_V_per_m2": -4.41, "asymmetry": 0.0, "Vzz_axis": "along c"}, "Al": {"Vzz_1e21_V_per_m2": 0.68, "asymmetry": 0.0, "isotope": "27Al", "quadrupole_coupling_size_MHz": 2.4, "highest_NQR_line_MHz": 0.719}}}, "ground_state": {"method": "r²SCAN", "program": "dft", "energy_above_hull_meV_per_atom": 76, "magnetic_order": "none"}, "notes_on_the_results": {"notes": ["At Pt1, a coarser mesh of k-points changes the gradient by 6%.", "At Pt2, a coarser mesh of k-points changes the gradient by 7%.", "By Löwdin's projections in the DFT code, Pt1's d orbitals hold 9.09 electrons, and dxy + dx²−y² − (dxz + dyz)/2 − dz² is +0.04, with z along the axis of Vzz; Pt2's d orbitals hold 9.12 electrons, and dxy + dx²−y² − (dxz + dyz)/2 − dz² is +0.01, with z along the axis of Vzz. These counts move charge from anions to cations, so they compare only between sites with like neighbours, and to about 0.03 electron. A positive imbalance makes Vzz more positive, but uneven p orbitals, which aren't counted, often outweigh it.", "The gradient at Pt1 and Pt2 is what is left of large parts that cancel.", "At Al, a coarser mesh of k-points may change the gradient by up to a quarter, or by 0.04 × 10²¹ V/m² where it is small.", "We haven't compared a gradient at Pt1 and Pt2 with measurement, so the known error doesn't cover it.", "The remaining notes are on the crystal's structure and ground state.", "Started from a learned potential's guess instead, DFT relaxes the crystal into another form, with space group I4/mmm and 14.53 Å³ per atom, which is 14 meV per atom lower.", "Another structure of this formula, one built by analogy with a form of Pt₃In₂, in space group P6_3/mmc, lies 13 meV per atom below the crystal."]}, "run_times": {"this_property": ["r²SCAN single point with electric field gradients (5 atoms, 5,400 k-points): 22 s on 4 vCPUs (Intel Xeon).", "r²SCAN single point with electric field gradients on a coarser k-mesh as a check (5 atoms, 2,700 k-points): 21 s on 4 vCPUs (Intel Xeon).", "r²SCAN single point (5 atoms, 1,152 k-points): 8 s on 4 vCPUs (AMD EPYC).", "Together these used 3.4 vCPU-minutes."]}}